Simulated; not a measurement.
{"formula": "Y2MnPd9", "space_group": "P4/mmm", "property": "relaxed structure and formation energy", "method": {"name": "r²SCAN", "program": "dft", "known_error": "On magnetic metals in our tests, it missed measured formation enthalpies by 0.08 eV per atom and volumes by 2% on average. Its competing phases and elements may have used any of our builds. Put on one zero, their energies agreed within 0.13 meV per atom in nine of ten, but about one magnetic run in fifty ended in another state."}, "notes": ["A learned potential took the relaxation's first steps, and DFT finished it. No distortion of lower symmetry was looked for, except any that an order of spins or orbitals brings, so the crystal may be unstable against one.", "The hull is built from a list of measured and predicted phases of these elements, in the same method. Most of those were relaxed by a learned potential and then loosely by DFT, which in a few left the potential's cell as it was.", "In our tests the cohesive energies of 22 transition metals missed by 0.4 eV per atom on average, and a compound carries its elements' errors in proportion.", "The states at the Fermi level are averaged over about 0.1 eV.", "A label such as Pd1 counts that element's sites, in the structure's order.", "The formation energy is relative to hcp Y (ferromagnetic in r²SCAN, unlike the real metal; the moments lower that metal by about 40 meV per Y atom), antiferromagnetic δ-Mn (lower in r²SCAN than its usual form) and fcc Pd (ferromagnetic in r²SCAN, unlike the real metal; the moments lower that metal by about 10 meV per Pd atom).", "Our list of phases has no other structure of this formula, so none was compared.", "r²SCAN can give a metal moments that are too large, or that the real one lacks, and can choose the wrong order."], "caution": "Some of these results are doubtful; see the notes after them.", "structure": {"cell": {"a": 4.052, "c": 12.009}, "sites": [["Y", "2g", 0, 0, 0.3267], ["Mn", "1a", 0, 0, 0], ["Pd", "1c", 0.5, 0.5, 0], ["Pd", "2e", 0, 0.5, 0.5], ["Pd", "2h", 0.5, 0.5, 0.3287], ["Pd", "4i", 0, 0.5, 0.1548]], "relaxed_in": "r²SCAN", "before_relaxation": {"source": "a calculated one from the Alexandria database", "space_group": "P4/mmm", "cell": {"a": 4.083, "c": 12.101}, "sites": [["Y", "2g", 0, 0, 0.3263], ["Mn", "1a", 0, 0, 0], ["Pd", "1c", 0.5, 0.5, 0], ["Pd", "2e", 0, 0.5, 0.5], ["Pd", "2h", 0.5, 0.5, 0.3278], ["Pd", "4i", 0, 0.5, 0.1539]]}}, "values": {"formation_energy_eV_per_atom": -0.69, "energy_above_hull_meV_per_atom": 20, "cohesive_energy_eV_per_atom": 4.72, "band_gap_eV": 0.0, "states_at_fermi_level_per_eV_per_atom": 0.66, "unenhanced_sommerfeld_coefficient_mJ_per_K2_per_mol_of_atoms": 1.55, "density_g_per_cm3": 10.03, "volume_Å3_per_atom": 16.43, "magnetic_order": "antiferromagnetic", "kind_of_order_is_decided_in_this_method": false, "net_moment_μB_per_formula_unit": 0.0, "dimensions_of_bonding": 3, "is_polar": false, "nearest_neighbours_Å": {"Mn–Pd": 2.75, "Pd–Pd": 2.75, "Y–Pd": 2.87}, "neighbours": {"Y": "12 Pd (4 at 2.87, 4 at 2.89 and 4 at 2.90 Å) [cuboctahedron]", "Mn": "12 Pd (8 at 2.75 and 4 at 2.87 Å) [cuboctahedron]", "Pd1": "8 Pd at 2.75 Å and 4 Mn at 2.87 Å [cuboctahedron]", "Pd2": "8 Pd (4 at 2.87 and 4 at 2.89 Å) and 4 Y at 2.90 Å [cuboctahedron]", "Pd3": "4 Y at 2.87 Å and 8 Pd (4 at 2.89 and 4 at 2.91 Å) [cuboctahedron]", "Pd4": "2 Mn at 2.75 Å, 8 Pd (2 at 2.75, 4 at 2.87 and 2 at 2.91 Å) and 2 Y at 2.89 Å [cuboctahedron]"}, "shortest_distances_of_other_pairs_Å": {"Y–Mn": 3.92}, "lowest_mixture_of_other_formulas": [{"formula": "YPd3", "space_group": "Pm-3m", "share_of_atoms": 0.667, "formation_energy_eV_per_atom": -0.883, "structure_is_from": "the Materials Project"}, {"formula": "MnPd3", "space_group": "I4/mmm", "share_of_atoms": 0.333, "formation_energy_eV_per_atom": -0.364, "structure_is_from": "the Materials Project"}], "energy_above_that_mixture_meV_per_atom": 20}, "notes_on_the_results": {"notes": ["The magnetic order is undecided, since the lowest states are too close to rank with confidence."]}, "run_times": {"relaxation_and_ground_state": ["The learned potential PET-OMat, first guess at the structure, which DFT may not use (12 atoms): 11 s on 4 vCPUs (AMD EPYC).", "r²SCAN single point, 2 runs (12 atoms, spin-polarised): 26 s (50 k-points) and 31 s (144 k-points, light settings) on 4 vCPUs (Intel Xeon).", "r²SCAN single point, 11 runs (spin-polarised): from 10 s (24 atoms, 72 k-points, light settings) to 95 s (48 atoms, 108 k-points, light settings) on 16 vCPUs, summing to 5.3 min.", "r²SCAN relaxation, 2 runs (spin-polarised): 14 s (12 atoms, 196 k-points, 5 steps) and 4.1 min (24 atoms, 256 k-points, 4 steps) on 16 vCPUs.", "r²SCAN single point (24 atoms, 216 k-points, spin-polarised): 7.8 min on 16 vCPUs (Intel Xeon).", "r²SCAN single point with band energies (24 atoms, 256 k-points, bands at 70 k-points, spin-polarised): 3.1 min on 16 vCPUs (Intel Xeon).", "Together these used 5.5 vCPU-hours."]}}